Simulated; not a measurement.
{"formula": "LaNiPoO6", "space_group": "C2", "property": "Bader charges", "method": {"name": "r²SCAN+U (U = 2.4 eV on Ni), with Bader's analysis of the density", "program": "our DFT code", "known_error": "In our tests on over 100 crystals, our DFT code's and VASP's mean charges of an element differed by 0.01 e in the median, and by about 0.3 e at most, in perchlorates, where our DFT code's match a calculation with all the electrons."}, "notes": ["Sites are numbered by element in the order of the structure's list, and are given only where an element's atoms differ by 0.05 e or more.", "A Bader charge is not an oxidation state: in a salt it's usually smaller, and in an alloy it also counts how the atoms share the space.", "Our own script averages the atoms' charges, and gives any maximum of the density on a bond between two like atoms of a non-metal or metalloid to those atoms.", "The values leave out spin–orbit coupling.", "The remaining notes are on the crystal's structure and ground state.", "Nearly all the compounds of Po from which the hull is built are copies of like elements' compounds, so a missing competing phase is likelier than usual.", "In our tests on oxides, the gap in r²SCAN with a U missed measured ones by 0.5 eV on average, and was about as often too wide as too narrow.", "r²SCAN+U can choose the wrong magnetic order, or give one to a crystal that really has none."], "values": {"mean_charges_e": {"La": 2.3, "Ni": 1.49, "Po": 2.99, "O": -1.13}, "charges_of_unlike_sites_e": {"O1": -1.1, "O2": -1.16, "O3": -1.12}, "mean_basin_volumes_Å3": {"La": 19.4, "Ni": 7.5, "Po": 11.8, "O": 14.4}}, "structure": {"cell": {"a": 5.344, "b": 8.847, "c": 5.283, "beta": 91.86}, "sites": [["La", "2a", 0, 0, 0], ["Ni", "2b", 0, 0.6746, 0.5], ["Po", "2b", 0, 0.3364, 0.5], ["O", "4c", 0.1326, 0.5193, 0.7067], ["O", "4c", 0.1857, 0.1931, 0.7335], ["O", "4c", 0.1754, 0.8215, 0.7]], "relaxed_in": "r²SCAN+U (U = 2.4 eV on Ni)", "starting_structure": "a guess, made by putting other elements into another crystal's structure, with its cell estimated from like compounds, by learned potentials and a fit to DFT's volumes"}, "ground_state": {"method": "r²SCAN+U", "program": "our DFT code", "energy_above_hull_meV_per_atom": 47, "magnetic_order": "ferromagnetic"}, "run_times": {"this_property": ["Our DFT code, r²SCAN+U single point with Bader charges (9 atoms, 384 k-points, spin-polarised): 68 s on 16 vCPUs (Intel Xeon)."]}}